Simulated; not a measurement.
{"step": "SiF3N(CH3)2* → SiF2N(CH3)2* + F*", "face": "tetragonal MoSi₂(110)", "about": "Part of a network of reactions for the thermal atomic layer deposition of MoSi2 on itself. The slab was cut from the crystal at rev-vdW-DF2's lattice (a = 3.215, c = 7.867 Å), and is 6.8 Å thick, with its lowest 50% of atoms held and Mo and Si outermost. In rev-vdW-DF2 its surface energy is 8% above that of the lowest face that was tried, (112), at chemical potentials midway between those of the film's equilibria with its two neighbouring solids. In rev-vdW-DF2's tests of this slab with Cl, CO and an adatom, a finer k-mesh than the energies' moved an energy of adsorption by up to 0.005 eV (0.2%), a wider cell (where the site was the same) by 0.007 eV (0.3%), and more held layers by 0.04 eV (2.1%), where the percentages are of those energies' mean size. The film is taken to be this form of the crystal, though it may grow in another, or be amorphous.", "method": "Plane-wave PAW DFT in our DFT code. rev-vdW-DF2 made the structures and vibrations, from starts that learned potentials proposed, and r²SCAN+rVV10, optB88-vdW and RPBE are single points on those structures. optB88-vdW is close kin to rev-vdW-DF2, so their agreement shows little, and RPBE has no dispersion, so it binds large fragments too weakly. A star marks what is adsorbed. Each fragment is alone in its cell on a clean face, where a film that grows is crowded and rough. Energies are electronic, with no zero-point energy unless they say so. The slab is Mo28Si56, with its lowest 42 atoms held, in a cell of 1.25 nm² by 25 Å, with a dipole correction. Its k-mesh is 2×2 shifted for structures and 3×3 for energies, which are extrapolated from a Gaussian smearing of 0.2 eV. Each energy had a search for lower electronic states. rev-vdW-DF2's also tested for a magnet, and the other methods have spin only where it found one. Wavenumbers are with the slab held still, so by the reduced mass the stretch of a bond to one of its atoms is too low, by up to about half where that atom is much the lighter. Reactants and products are each at their lowest found, and apart, from runs that aren't among those timed here. For a metal complex that any cycle doses, a whole silane, H2, O2, O3 and N2O, that is only among the forms in which it lands from the gas. Free molecules and solids were relaxed in rev-vdW-DF2 too, in cells and meshes of their own, and each method has one cutoff for them and the slab. Atoms count as bonded within 1.22 times the sum of their covalent radii plus 0.1 Å, and hollows of different stacking aren't told apart.", "search": "The learned potential PET-MAD began 18 scans and 40 guesses with the bonds half made, and refined the lowest. Another learned potential climbed from 32 copies of the lowest tops. DFT tried 3 of the lowest paths, and a lower one may exist. Moves between sites and conformers are taken to be faster than the step. One calculator jumped between all these structures, which is the likely cause of any warning on its trajectory's energy.", "known_errors": ["Against 15 barriers of small molecules on Ru, Rh, Ir and NiAl, derived from measurements (three are those of functionals that match molecular beams, one of them RPBE), the mean absolute error was 0.41 eV (46% of the mean size) in rev-vdW-DF2, 0.50 (55%) in r²SCAN+rVV10, 0.35 (39%) in optB88-vdW and 0.16 (18%) in RPBE. On average rev-vdW-DF2 put the 7 from the gas 0.56 eV (77%) too low, the 5 splittings on the surface 0.29 eV (31%) too low and the 3 recombinations 0.28 eV (22%) too high. In rev-vdW-DF2, 29 differences between them of over 0.2 eV (0.87 on average) were 58% off, and 86% had the right sign. So rev-vdW-DF2 missed our pass mark (0.2 eV and 25%, with differences under 50% off and 85% right in sign). RPBE met it. Trends between faces are barely tested. No measured case had a halogen, a precursor or a large ligand, or was on Mo or a silicide.", "A random 162 steps were searched again on PET-MAD alone, about three times as hard and from another seed. In rev-vdW-DF2 its top was over 0.1 eV lower (about 14% of a typical barrier) in 24, and that much higher in 11. Only 10 of the lower ones were converged saddles that lead to the products, and those were at most 0.5 eV lower.", "As a test of the program alone, VASP made r²SCAN+rVV10 single points on the same structures for 1099 steps of smaller fragments without spin. Its barriers differed from our DFT code's by a mean 0.004 eV (0.6% of their mean size), and by at most 0.03."], "outcome": "The top is a saddle that was converged on DFT's forces, with a negative curvature along its mode. DFT relaxations from its two sides gave the structures before and after it. Those could stop at 0.05 eV/Å, so either may be a shelf and no true minimum. It's the highest point of a path of several stages, not all of which DFT followed. The reactants are still whole on both sides of this saddle, so it only changes how they're bound. A further search went on from there towards the products, and its top lies 0.23 eV lower in rev-vdW-DF2.", "top_above_the_reactants_eV": {"rev-vdW-DF2": 0.39, "r²SCAN+rVV10": 0.43, "optB88-vdW": 0.43, "RPBE": 0.6, "range": "0.21 eV, 45% of their mean size (0.04 eV without RPBE)"}, "top_above_the_free_molecule_eV": {"rev-vdW-DF2": -0.34, "r²SCAN+rVV10": -0.42, "optB88-vdW": -0.39, "RPBE": 1.0, "range": "1.42 eV, 264% of their mean size (0.08 eV without RPBE)", "signs": "differ, but only by RPBE's"}, "reaction_energy_eV": {"rev-vdW-DF2": -0.53, "r²SCAN+rVV10": -0.35, "optB88-vdW": -0.49, "RPBE": -0.4, "range": "0.18 eV, 41% of their mean size (0.18 eV without RPBE)", "signs": "agree"}, "rates": {"about": "By transition-state theory, at kT/h over the highest in free energy of the top and the two sides, with no tunnelling, diffusion or count of equivalent paths. Where two fragments meet, a constant is per site, and is to be multiplied by both coverages. The adsorbate's atoms vibrate harmonically on a rigid slab, with imaginary modes and those under 50 cm⁻¹ raised to that, which understates the entropy of what is loosely bound.", "°C": [200, 300, 400], "forward": {"rev-vdW-DF2_zero_point_change_to_the_top_eV": -0.02, "rev-vdW-DF2_prefactor_over_the_top_at_300_°C_per_s": "8.7e+11", "log10_rate_constant_per_s": {"rev-vdW-DF2": [8.0, 8.7, 9.2], "r²SCAN+rVV10": [7.5, 8.3, 8.9], "optB88-vdW": [7.6, 8.3, 8.9], "RPBE": [5.7, 6.8, 7.6], "range": [2.3, 1.9, 1.6], "range_without_RPBE": [0.5, 0.4, 0.3]}}, "backward": {"rev-vdW-DF2_zero_point_change_to_the_top_eV": 0.04, "rev-vdW-DF2_prefactor_over_the_top_at_300_°C_per_s": "1.4e+12", "log10_rate_constant_per_s": {"rev-vdW-DF2": [2.0, 3.7, 4.9], "r²SCAN+rVV10": [3.4, 4.9, 5.9], "optB88-vdW": [2.0, 3.7, 5.0], "RPBE": [1.1, 3.0, 4.3], "range": [2.3, 1.9, 1.6], "range_without_RPBE": [1.4, 1.2, 1.0]}}, "from_the_gas": {"about": "Of an ideal gas that is trapped at every collision, and then either leaves or takes this step, on 15 sites a nm².", "collisions_per_site_and_s_at_10_Pa": [7100.0, 6500.0, 6000.0], "log10_chance_per_collision": {"rev-vdW-DF2": [-2.9, -3.4, -3.7], "r²SCAN+rVV10": [-2.1, -2.7, -3.1], "optB88-vdW": [-2.4, -3.0, -3.3], "RPBE": [-17.2, -15.2, -13.7], "range": [15.1, 12.5, 10.6], "range_without_RPBE": [0.8, 0.7, 0.6]}}}, "in_rev-vdW-DF2": {"apart": {"SiF3N(CH3)2*": "N to 1 Mo", "SiF2N(CH3)2*": "N to 1 Si; Si to 1 Mo and 1 Si", "F*": "F to 1 Mo"}, "along_the_path": {"before": {"eV_against_the_top_on_the_structures_mesh": -0.42, "parting_Si10–F13_Å": 1.58, "bonded": "N to 1 Mo"}, "top": {"eV_against_the_top_on_the_structures_mesh": 0.0, "parting_Si10–F13_Å": 1.67, "bonded": "N to 1 Mo; Si to 1 Mo and 1 Si; F to 1 Mo"}, "after": {"eV_against_the_top_on_the_structures_mesh": -0.25, "parting_Si10–F13_Å": 1.81, "bonded": "N to 1 Mo; Si to 1 Mo and 2 Si; F to 1 Mo"}}, "at_the_top": {"bonds_to_the_slab_Å": {"N5–Mo(s)": [2.36], "Si10–Si(s)": [2.93], "Si10–Mo(s)": [3.17], "F13–Mo(s)": [2.55]}, "own_bonds_Å": {"C1–N5": 1.49, "N5–C6": 1.49, "N5–Si10": 1.82, "Si10–F11": 1.62, "Si10–F12": 1.6, "Si10–F13": 1.67}, "bader_charge_e": -0.3, "bader_charges_e": {"C1": 0.28, "N5": -1.38, "C6": 0.29, "Si10": 2.97, "F11": -0.84, "F12": -0.86, "F13": -0.87}, "work_function_eV": {"clean": 4.45, "with_it": 4.37}, "d_band_centre_of_the_bonded_atoms_when_clean_eV": -0.11, "largest_move_of_a_slab_atom_Å": 0.18, "wavenumbers_cm-1": "86i 52 55 73 93 174 183 216 250 257 280 296 315 336 354 425 478 576 711 777 859 871 990 1076 1089 1138 1199 1384 1411 1422 1434 1441 1450 2918 2922 2984 2996 3004 3034", "structure_Å": "C1 0.00 0.00 3.08; H2 -0.03 1.08 2.89; H3 0.94 -0.41 2.68; H4 -0.04 -0.18 4.17; N5 -1.17 -0.62 2.40; C6 -2.40 -0.02 3.00; H7 -2.44 1.04 2.72; H8 -3.30 -0.52 2.63; H9 -2.37 -0.10 4.10; Si10 -1.14 -2.43 2.62; F11 -1.76 -2.45 4.11; F12 0.40 -2.83 2.83; F13 -1.88 -3.88 2.23; Mo(s) -1.15 -0.59 0.04; Si(s) -0.23 -2.99 -0.11; Mo(s) -2.00 -4.94 -0.09"}}, "notes": ["SiF3N(CH3)2* is taken as it lands from the gas, with no full bond from its Si to the slab. A form with one may be much lower, and may be the one in which it lands on another face.", "In RPBE the reactant lies above the free molecule at this structure, so that method's rates here mean little."], "run_times": ["a search for a fragment's poses with the learned potential PET-MAD (97 atoms): 933 s on 16 vCPUs (Intel Xeon).", "a search for a step's saddles with the learned potential PET-MAD, 2 runs (97 atoms): 1,296 to 1,659 s each on 16 vCPUs (Intel Xeon).", "rev-vdW-DF2 search for a saddle and its ends in our DFT code, with the learned potential PET-MAD choosing the steps, 3 runs (97 atoms): 430 to 902 s each on 16 vCPUs (AMD EPYC).", "rev-vdW-DF2 relaxation of a slab in our DFT code (84 atoms): 23 s on 16 vCPUs (AMD EPYC).", "rev-vdW-DF2 single point on a slab in our DFT code, with a search for lower electronic states, 3 runs (84 to 97 atoms): 23 to 313 s each on 16 vCPUs (AMD EPYC).", "r²SCAN+rVV10 single point on a slab in our DFT code, with a search for lower electronic states, 2 runs (84 to 97 atoms): 89 to 260 s each on 16 vCPUs (AMD EPYC, Intel Xeon).", "optB88-vdW single point on a slab in our DFT code, with a search for lower electronic states, 2 runs (84 to 97 atoms): 34 to 55 s each on 16 vCPUs (AMD EPYC, Intel Xeon).", "RPBE single point on a slab in our DFT code, with a search for lower electronic states, 2 runs (84 to 97 atoms): 37 to 53 s each on 16 vCPUs (AMD EPYC).", "searches for saddles and their ends with a learned potential, and not DFT (97 atoms): 24 s on one shared H100.", "rev-vdW-DF2 force constants of an adsorbate by finite differences in our DFT code, 3 runs (97 atoms): 569 to 632 s each on 16 vCPUs (Intel Xeon)."]}